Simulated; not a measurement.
{"formula": "Y2PdGa2", "space_group": "P4/mbm", "property": "electric field gradients and quadrupole couplings", "method": {"name": "r²SCAN", "program": "our DFT code", "known_error": "In our tests on 74 crystals, 83 quadrupole couplings of various elements lay typically 10% from the measured ones, and within 25% four times in five, though small ones can be far off."}, "notes": ["The gradients are for atoms at rest. Vzz is the tensor's principal value of largest size. A coupling is the size of eQVzz/h, for the isotope's tabulated quadrupole moment Q (Stone, IAEA, INDC(NDS)-0833, 2021).", "The gradient at Pd is what is left of large parts that cancel. In our repeats of gradients over 0.3 × 10²¹ V/m² that passed our other checks, our DFT code's and VASP's sizes differed by over a quarter at 3 of 36 sites of Pd and 12 of 55 of Pt."], "caution": "Some of these results are doubtful; see the notes after them.", "structure": {"cell": {"a": 6.961, "c": 4.335}, "sites": [["Y", "4g", 0.1714, 0.6714, 0], ["Pd", "2b", 0, 0, 0.5], ["Ga", "4h", 0.3677, 0.8677, 0.5]], "relaxed_in": "r²SCAN", "starting_structure": "a calculated one from the Alexandria database"}, "values": {"sites": {"Y": {"Vzz_1e21_V_per_m2": -5.96, "asymmetry": 0.74}, "Pd": {"Vzz_1e21_V_per_m2": 7.34, "asymmetry": 0.0, "isotope": "105Pd", "quadrupole_coupling_size_MHz": 117, "highest_NQR_line_MHz": 35.1}, "Ga": {"Vzz_1e21_V_per_m2": -5.41, "asymmetry": 0.05, "Vzz_axis": "along c", "isotope": "69Ga", "quadrupole_coupling_size_MHz": 22.4, "highest_NQR_line_MHz": 11.2}}}, "ground_state": {"method": "r²SCAN", "program": "our DFT code", "energy_above_hull_meV_per_atom": 77, "magnetic_order": "none"}, "notes_on_the_results": {"notes": ["By Löwdin's projections, Ga's p orbital along the axis of Vzz holds 0.94 electrons, and the two across it 0.79 each on average. These counts move charge from anions to cations, so they compare only between sites with like neighbours, and to about 0.03 electron. In our tests an imbalance of under 0.2 electron followed the gradient poorly.", "At Y and Pd, a coarser mesh of k-points may change the gradient by up to a quarter, or by 0.04 × 10²¹ V/m² where it is small.", "The remaining notes are on the crystal's structure and ground state.", "Another structure of this formula, one from Alexandria in space group C2/m, lies 58 meV per atom below the crystal."]}, "run_times": {"this_property": ["Our DFT code, r²SCAN single point with electric field gradients (10 atoms, 1,944 k-points): 10 s on 16 vCPUs (AMD EPYC).", "Our DFT code, r²SCAN single point with electric field gradients (10 atoms, 882 k-points): 45 s on 4 vCPUs (Intel Xeon).", "Our DFT code, r²SCAN single point (10 atoms, 400 k-points): 52 s on 4 vCPUs (Intel Xeon).", "Together these used 9.1 vCPU-minutes."]}}